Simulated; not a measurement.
{"formula": "RbAuNpS3", "space_group": "Cmcm", "property": "magnetic ground state among collinear orders", "method": {"name": "r²SCAN+rVV10", "program": "dft", "known_error": "On compounds of Ce, Yb and the actinides in our tests, it told rightly whether a magnet has a net moment or is an antiferromagnet in 29 of 41, and gave moments to 30 of 43 that have no magnetic order."}, "notes": ["The moments are spins alone, and a site's is that within a sphere whose radius is about 0.4 of its atom's shortest bond.", "A label such as S1 counts that element's sites, in the structure's order.", "A partly filled 5f shell has several states in r²SCAN, and a calculation can end in one that is up to 0.1 eV per atom above the lowest, with another gap and another ranking of the magnetic orders.", "The moments on neptunium are the spins alone, without the orbital moment, which opposes the spin and is usually as large or larger. The real moments on neptunium, and their order, may be quite different, or they may vanish.", "r²SCAN puts the filled 5f levels of neptunium too high and the empty ones too low, so the real gap may be much wider than r²SCAN's.", "The ground state leaves out spin–orbit coupling, which may narrow its gap."], "caution": "Some of these results are doubtful; see the notes after them.", "values": {"magnetic_order": "ferromagnetic", "kind_of_order_is_decided_in_this_method": false, "net_moment_μB_per_formula_unit": 3.0, "magnetisation_T": 0.23, "site_moments_μB": {"Au": -0.04, "Np": 2.99, "S1": -0.06, "S2": -0.06}, "list_of_orders": null}, "structure": {"cell": {"a": 4.066, "b": 14.463, "c": 10.337}, "sites": [["Rb", "4c", 0, 0.2594, 0.25], ["Au", "4c", 0, 0.5538, 0.25], ["Np", "4a", 0, 0, 0], ["S", "4c", 0, 0.941, 0.25], ["S", "8f", 0, 0.3759, 0.5387]], "relaxed_in": "r²SCAN+rVV10", "starting_structure": "a guess, made by putting other elements into another crystal's structure, and relaxing or resizing it with learned potentials"}, "ground_state": {"method": "r²SCAN+rVV10", "program": "dft", "energy_above_hull_meV_per_atom": 0}, "notes_on_the_results": {"notes": ["The magnetic order is undecided, since the states that were compared may fill their orbitals differently. The values are for the one that ends lowest. The pairs that S bridges at over 140° are Np–S–Np at 5.17 Å (143°).", "This is the lowest state found from ten collinear starts. With the two compared states relaxed and with the full k-points, the best other state lies 5.9 meV per Np higher.", "The rougher runs and the final ones disagree by far more than their k-points explain, so they probably reached different fillings of the orbitals. So the differences from parallel spins in rougher runs aren't couplings of the spins, and the order is in doubt.", "Two rougher runs on one structure, from the same starting spins, ended 38 meV per atom apart, probably in different states of the electrons, so the differences between the crystal's magnetic orders are in doubt.", "Its bands and formation energy have no values with spin–orbit coupling, since the further runs for that didn't find the crystal's gap again, even without the coupling.", "The sizes of their spin moments in μB with the coupling, and in brackets without it, are: Np 2.84 (2.98), net 2.88 (3.00) per formula unit."]}}